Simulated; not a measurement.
{"formula": "Bi12SiO20", "space_group": "I23", "property": "refractive index and optical absorption", "method": {"name": "r²SCAN with spin–orbit coupling, by independent particles, with the shift that would give HSE06's gap without the coupling, and without excitons, local fields or phonons", "program": "dft", "known_error": "In our tests it missed 15 measured gaps of compounds of Tl, Pb or Bi by 0.4 eV on average, mostly too low, and eight refractive indices were 4% too high."}, "notes": ["Each transition is smeared by 0.1 eV, which limits how well an onset is placed.", "The remaining notes are on the crystal's structure and ground state.", "A crystal with this formula and space group has been made, but this one began from another, predicted structure, and needn't have the same arrangement of atoms.", "With spin–orbit coupling a gap in r²SCAN is usually too narrow, so it needn't be nearer the real one than the gap without."], "caution": "The crystal's structure or ground state is in some doubt; see the notes after the results.", "values": {"refractive_index_at_long_wavelengths": 2.3, "electronic_permittivity": 5.29, "refractive_index_at_589_nm": 2.4, "abbe_number": 17, "onset_of_direct_absorption_at_1_per_μm_eV": 3.58, "onset_above_band_gap_eV": 0.17, "onset_of_direct_absorption_at_10_per_μm_eV": 4.02, "direct_absorption_at_589_nm_per_μm": 0, "efficiency_of_an_ideal_solar_cell_0.5_μm_thick_by_direct_absorption_percent": 1.0}, "measured": ["Measured: electronic permittivity 5.7 (long-wavelength limit of the refractive index squared).", "Measured: refractive index 2.54 (single crystal, at 633 nm).", "Measured: refractive index 2.54."], "structure": {"cell": {"a": 10.3}, "sites": [["Bi", "24f", 0.05, 0.1791, 0.3258], ["Si", "2a", 0, 0, 0], ["O", "8c", 0.092, 0.092, 0.092], ["O", "8c", 0.2388, 0.2388, 0.2388], ["O", "24f", 0.0081, 0.3665, 0.2525]], "relaxed_in": "r²SCAN", "starting_structure": "a calculated one from the Open Quantum Materials Database"}, "ground_state": {"method": "r²SCAN", "program": "dft", "energy_above_hull_meV_per_atom": 16, "magnetic_order": "none"}, "notes_on_the_results": {"notes": ["Every transition is moved up by 0.72 eV, which without the coupling would make the least direct gap 4.05 eV, as in HSE06. The coupling narrows r²SCAN's least direct gap by 0.58 eV, to 2.75 eV, which the shift makes 3.47 eV. It narrows r²SCAN's band gap by 0.51 eV, and the same change turns the 3.91 eV in HSE06 into 3.41 eV.", "Up to 10 eV, the mean ε₂, smoothed, has a peak of 7.1 at 5.7 eV.", "Without the coupling, by the same functional and shift, absorption would reach 1 per μm at 4.07 eV, which is 0.16 eV above its band gap of 3.91 eV; the index at 589 nm would be 2.34; the Abbe number would be 20.6; a film's efficiency would be 0.0%.", "The remaining notes are on the crystal's structure and ground state.", "The crystal lies 16 meV per atom above another structure of this formula, a measured one (COD 1533225) in space group I23 too but with its atoms arranged differently.", "The ground state's band edges weren't searched for again with spin–orbit coupling, so its gap with that may be too wide.", "Without spin–orbit coupling, a wide gap in r²SCAN of an oxide of Bi is typically within about 10% of the measured edge of absorption."]}, "run_times": {"this_property": ["r²SCAN single point (33 atoms, 5×5×5 k-mesh): 17 s on 16 vCPUs (AMD EPYC).", "HSE06 single point with band energies (33 atoms, 3×3×3 k-mesh, bands at 5 k-points): 2.8 min on 16 vCPUs (AMD EPYC).", "r²SCAN+SOC single point with band energies (33 atoms, 3×3×3 k-mesh, with a search for the band edges over many further k-points): 44 s on 16 vCPUs (AMD EPYC).", "r²SCAN+SOC single point with independent-particle optics (33 atoms, 3×3×3 k-mesh, 12×12×12 k-mesh for the optics, 222 empty bands): 66 min on 32 vCPUs (AMD EPYC).", "r²SCAN single point with independent-particle optics (33 atoms, 3×3×3 k-mesh, 12×12×12 k-mesh for the optics, 111 empty bands): 9.8 min on 16 vCPUs (AMD EPYC).", "r²SCAN single point with independent-particle optics (33 atoms, 32 k-points, 111 empty bands): 12 min on 4 vCPUs (AMD EPYC).", "Together these used 40 vCPU-hours."]}}